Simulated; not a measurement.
{"formula": "PdAu2Ga3", "space_group": "Pmc2_1", "property": "optical response and colour of a metal", "method": {"name": "r²SCAN", "program": "dft", "known_error": "In our tests on 21 metals, its reflectance near 633 nm missed the measured one by 4 percentage points in the median, but by 19 to 28 in copper, TiN and AuAl₂, and in an earlier test by 38 in VN."}, "notes": ["The spectrum is that of independent particles, without local fields or spin–orbit coupling. The free electrons' damping isn't calculated, but taken as 0.1 eV. The transitions between bands are smeared by 0.1 eV, and their lifetimes, which would smooth peaks and dips, are left out.", "A reflectance is a flat surface's at normal incidence, and the colour is that of its mirror reflection in daylight. They and ε are means over polarisations. The film is free-standing and has that mean ε, and the sunlight is AM1.5G. The sphere is far smaller than the wavelength, and a value for a range is a mean over photon energy.", "r²SCAN puts the filled d bands of Au too high, so any transitions from them begin too low, in a true metal by some tenths of an eV.", "The lowest plasmon is taken as the first energy at which ε₁ rises through zero with an ε₂ under 2, or under 5 if that zero is sharp. The strongest peak of energy loss can lie far higher. Over 8 eV ε₁ often grazes zero, so the plasmon can be many eV wide, and another zero could have counted. Its energy hasn't been tested against measurement."], "structure": {"cell": {"a": 3.702, "b": 9.278, "c": 5.856}, "sites": [["Pd", "2a", 0, 0.1058, 0], ["Au", "2a", 0, 0.208, 0.4891], ["Au", "2b", 0.5, 0.4582, 0.507], ["Ga", "2a", 0, 0.3746, 0.8374], ["Ga", "2b", 0.5, 0.0521, 0.6961], ["Ga", "2b", 0.5, 0.2711, 0.1698]], "relaxed_in": "r²SCAN", "starting_structure": "a calculated one from the Alexandria database"}, "values": {"unscreened_plasma_energy_of_free_electrons_eV": 5.35, "least_unscreened_plasma_energy_over_polarisations_eV": 3.45, "polarisation_of_plasmon_and_onset": "along a", "lowest_plasmon_eV": 13.51, "interband_onset_eV": null, "reflectance_percent": {"450 nm": 67, "550 nm": 68, "633 nm": 66, "650 nm": 65}, "permittivity_at_633_nm": {"ε1": -7.2, "ε2": 30}, "interband_ε2": {"0.5 eV": 86, "0.75 eV": 61, "1 eV": 44, "1.25 eV": 37, "1.5 eV": 32, "2 eV": 29, "3 eV": 13, "5 eV": 5.5}, "plasmonic_quality_−ε1/ε2_at_633_nm": 0.24, "colour_CIELAB": {"L*": 86, "a*": -1, "b*": 0, "C*": 1}, "sunlight_absorbed_by_an_opaque_piece_percent": 31, "daylight_through_a_10_nm_film_percent": 15, "width_of_hyperbolic_range_eV": 0.0, "absorption_of_a_small_sphere_in_water_um2_per_um3": {"400 to 700 nm": 11, "700 to 1350 nm": 3.5}, "mean_interband_ε2_from_800_to_2500_nm": 50}, "ground_state": {"method": "r²SCAN", "program": "dft", "energy_above_hull_meV_per_atom": 30, "magnetic_order": "none"}, "notes_on_the_results": {"notes": ["The free electrons' plasma energy is 5.35 eV (6.1 along a, 3.5 along b and 6.0 along c). The plasmon is given for light polarised along a, where the crystal conducts best. With the transitions between bands, the lowest plasmon lies at 13.51 eV, where that polarisation's ε₁ rises through zero and ε₂, with the free electrons' part, is 1.4.", "For light polarised along a, the ε₂ of the transitions between bands is already over 1 at 0.3 eV, the lowest energy that is looked at, so no onset is given. A clear window, in which it stays under 1 just above the plasmon, is looked for only where the plasmon lies under 5 eV.", "At 633 nm, by axis, ε is −14 + 29i along a, 3.9 + 35i along b and −12 + 24i along c. Depending on the polarisation, it reflects 69% along a, 61% along b and 67% along c, a contrast of 8 points.", "The absorption of a small sphere of it in water has no strong, clear peak between 0.5 and 5 eV, but rises to 94 μm² per μm³ by 5 eV. The sphere's plasmon needs ε₁ near −3.5 and a small ε₂.", "From 0.83 eV to 2.07 eV, ε₁ is negative for one polarisation and positive for another. But to count as hyperbolic it has to be larger in size than ε₂ in both, and no such range is 0.05 eV wide. Within that stretch it comes nearest at 1.44 eV, where ε is −17 + 33i along a, 8.5 + 34i along b and −20 + 32i along c."]}, "run_times": {"this_property": ["r²SCAN single point with independent-particle optics (12 atoms, 288 k-points, 72-point k-mesh for the optics, 167 bands, k·p interpolation between the k-points): 2.5 min on 4 vCPUs (Intel Xeon)."]}}